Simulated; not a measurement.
{"formula": "InCrTe2", "space_group": "P-3m1", "property": "orbital make-up of the electronic states", "method": {"name": "r²SCAN+rVV10, with Löwdin's projections of the states", "program": "our DFT code", "known_error": "In our tests on 61 crystals, our DFT code and VASP agreed within 0.05 eV on a centre and 1 point on a share nine times in ten, but another choice of orbitals often changes a share by 10 to 60% of itself, and typically moves a centre by 0.1 eV, or by 0.3 for an early metal's d and 0.7 for a metal's p."}, "notes": ["Our DFT code projects the states on free atoms' orbitals, made orthogonal by Löwdin's method, and our own script averages over energy, so counts and shares are approximate.", "A shell's centre is the mean energy of the middle 80% of its filled states, over all its element's atoms, and its marks are the means around their 10% and 90% points. Its count includes its share of the bonds, so a formally empty shell has one too.", "Energies are from the Fermi level, and states are counted down to −17 eV. A shell may have gaps between its marks, so its centre is a mean and needn't be a level. Weight in a distant band can pull a mark far out, and the centre too.", "Densities of states are of both spins, and are converged to about 5%, except beside narrow peaks and in dips. Those at the Fermi level are averaged over about 0.1 eV, so beside a steep edge they take in its tail.", "The rest of the states lies in shells that aren't named, such as most elements' outer s, or in no orbital, as between the atoms. Most metals' empty p shells aren't projected on, so their neighbours' counts and shares take in part of that weight.", "These states are calculated without spin–orbit coupling, which would split In 5p and Te 5p.", "The remaining notes are on the crystal's structure and ground state.", "r²SCAN+rVV10 can give a metal moments that are too large, or that the real one lacks, and can choose the wrong order.", "r²SCAN puts the magnetic metals Cr, Fe and Co too low in energy beside many of their compounds, so this crystal's energy above the hull may be too high."], "structure": {"cell": {"a": 4.086, "c": 7.61}, "sites": [["In", "1a", 0, 0, 0], ["Cr", "1b", 0, 0, 0.5], ["Te", "2d", "1/3", "2/3", 0.3061]], "relaxed_in": "r²SCAN+rVV10", "starting_structure": "a guess, made by putting other elements into another crystal's structure, and relaxing or resizing it with learned potentials"}, "values": {"filled_shells": {"In 5s": {"electrons_per_atom": 1.8, "centre_eV": -4.03, "lower_mark_eV": -6.6, "upper_mark_eV": -1.1}, "In 5p": {"electrons_per_atom": 1.2, "centre_eV": null, "lower_mark_eV": null, "upper_mark_eV": -1.7}, "Cr 3d": {"electrons_per_atom": 4.8, "centre_eV": -2.46, "lower_mark_eV": -4.3, "upper_mark_eV": -1.4}, "Te 5s": {"electrons_per_atom": 1.8, "centre_eV": -11.63, "lower_mark_eV": -12.4, "upper_mark_eV": -8.7}, "Te 5p": {"electrons_per_atom": 4.4, "centre_eV": -3.23, "lower_mark_eV": -5.6, "upper_mark_eV": -1.3}}, "states_at_the_fermi_level_per_eV_per_atom": 0.32, "mean_states_per_eV_per_atom_in_ranges_from_the_fermi_level": {"−1.5 to 0 eV": 0.39, "−0.3 to 0 eV": 0.25, "0 to 0.3 eV": 0.29, "0 to 1.5 eV": 0.45}, "shares_at_the_fermi_level_percent": {"Cr 3d": 35, "Te 5p": 35, "In 5p": 14, "In 5s": 8, "Te 5s": 4, "the rest": 4}, "states_at_the_fermi_level_per_eV_per_atom_of_its_element": {"In 5s": 0.1, "In 5p": 0.18, "Cr 3d": 0.45, "Te 5s": 0.026, "Te 5p": 0.23}}, "ground_state": {"method": "r²SCAN+rVV10", "program": "our DFT code", "energy_above_hull_meV_per_atom": 63, "magnetic_order": "antiferromagnetic"}, "notes_on_the_results": {"notes": ["Part of In 5p lies far down, among the s bands, which pull its lower mark down to −11.8 eV, and can pull its centre too, which comes out at −5.00 eV, so neither is given as a value.", "Within 1.5 eV of the Fermi level the density of states, per eV and atom and averaged over about 0.1 eV, is highest (0.96) at −1.40 eV. Within 1.5 eV of the Fermi level it is lowest (0.13) at −0.40 eV."]}, "run_times": {"this_property": ["Our DFT code, r²SCAN+rVV10 single point with density of states (8 atoms, 300 k-points, 1,805-point k-mesh for the density of states, spin-polarised): 38 s on 16 vCPUs (AMD EPYC)."]}}